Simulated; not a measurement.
{"fragment": "AlI3", "formula": "AlI3", "face": "Al₃Sc(111)", "about": "Part of a network of reactions for the thermal atomic layer deposition of Al3Sc on itself. The slab was cut from the crystal at rev-vdW-DF2's lattice (a = 4.094 Å), and is 7.3 Å thick, with its lowest 50% of atoms held and Al and Sc outermost. In rev-vdW-DF2 it had the lowest surface energy of 9 endings of 5 low-index faces that aren't polar, each in its smallest cell, at chemical potentials midway between those of the film's equilibria with its two neighbouring solids. In rev-vdW-DF2's tests of this slab with Cl, CO and an adatom, a finer k-mesh than the energies' moved an energy of adsorption by up to 0.03 eV (2.3%), a wider cell (where the site was the same) by 0.04 eV (2.8%), and more held layers by 0.11 eV (7.6%), where the percentages are of those energies' mean size.", "method": "Plane-wave PAW DFT. rev-vdW-DF2 made the structures and vibrations, from starts that learned potentials proposed, and r²SCAN+rVV10, optB88-vdW and RPBE are single points on those structures. optB88-vdW is close kin to rev-vdW-DF2, so their agreement shows little, and RPBE has no dispersion, so it binds large fragments too weakly. A star marks what is adsorbed. Each fragment is alone in its cell on a clean face, where a film that grows is crowded and rough. Energies are electronic, with no zero-point energy unless they say so. The slab is Al48Sc16, with its lowest 32 atoms held, in a cell of 1.16 nm² by 22.5 Å, with a dipole correction. Its k-mesh is 2×2 shifted for structures and 3×3 shifted for energies, which are extrapolated from a Gaussian smearing of 0.2 eV. Each energy had a search for lower electronic states. rev-vdW-DF2's also tested for a magnet, and the other methods have spin only where it found one. Free molecules and solids were relaxed in rev-vdW-DF2 too, in cells and meshes of their own, and each method has one cutoff for them and the slab. Atoms count as bonded within 1.22 times the sum of their covalent radii plus 0.1 Å, and hollows of different stacking aren't told apart. Wavenumbers are with the slab held still, so by the reduced mass the stretch of a bond to one of its atoms is too low, by up to about half where that atom is much the lighter.", "search": "The learned potential PET-MAD relaxed 112 starts, which were made by bringing the free molecule down onto the face, and as that could put its centre on the slab, 48 more that were docked. It then tried 64 changes to the lowest. Another learned potential relaxed 144 more starts. DFT relaxed 4 of the proposed structures.", "known_errors": ["Against 9 binding energies of H, O and small molecules on Ru, Rh and Ir, derived from measurements, the mean absolute error was 0.33 eV (29% of the mean size) in rev-vdW-DF2, 0.49 (43%) in r²SCAN+rVV10, 0.33 (29%) in optB88-vdW and 0.29 (25%) in RPBE. In rev-vdW-DF2, all of them were too strong. RPBE's error is mostly that of NH₃ and two alkanes, which it binds too weakly or not at all. In rev-vdW-DF2, 7 differences between them of over 0.2 eV (0.61 on average) were 25% off, and 100% had the right sign. So rev-vdW-DF2 missed our pass mark (0.2 eV and 25%, with differences under 50% off and 85% right in sign). Trends between faces are barely tested. No measured case had a halogen, a precursor or a large ligand, or was on Mo or a compound.", "In all 26 whole reactions that were checked against tabulated enthalpies (of metal halides, carbonyls and RuO₄), all four methods put the way from the gaseous precursor to the film too far uphill, by a mean 1.6 to 1.9 eV a molecule (47% to 57% of the mean size). Their spread doesn't show this error, and how it's shared among the steps is unknown.", "A random 75 early fragments were searched again, about three times as hard and from another seed. In rev-vdW-DF2 that found a state over 0.1 eV lower (3% of a mean formation energy) in 6 of them, by at most 0.8 eV. The larger ones among them had had about 50 to 65 starts on PET-MAD, where later ones have 112."], "first_starts_that_became_something_else_on_PET-MAD": {"AlI2* + I*": 11}, "adsorption_energy_eV": {"reaction": "AlI3(g) → AlI3*", "rev-vdW-DF2": -2.52, "r²SCAN+rVV10": -2.53, "optB88-vdW": -2.54, "RPBE": -1.27, "range": "1.27 eV, 57% of their mean size (0.02 eV without RPBE)", "signs": "agree"}, "formation_energy_eV": {"reaction": "Al(solid) + 3 HI(g) → AlI3* + 1.5 H2(g)", "rev-vdW-DF2": -5.24, "r²SCAN+rVV10": -5.37, "optB88-vdW": -5.5, "RPBE": -3.95, "range": "1.55 eV, 31% of their mean size (0.26 eV without RPBE)", "signs": "agree"}, "desorption": {"about": "Whole, by detailed balance with an ideal gas, assuming that every collision sticks with no barrier, on 15 sites a nm². It may react sooner. The adsorbate's atoms vibrate harmonically on a rigid slab, with imaginary modes and those under 50 cm⁻¹ raised to that, which understates the entropy of what is loosely bound.", "°C": [200, 300, 400], "rev-vdW-DF2_zero_point_change_on_adsorbing_eV": 0.0, "free_energy_of_adsorption_at_10_Pa_eV": {"rev-vdW-DF2": [-1.22, -0.96, -0.7], "r²SCAN+rVV10": [-1.23, -0.97, -0.71], "optB88-vdW": [-1.24, -0.98, -0.72], "RPBE": [0.03, 0.29, 0.55]}, "log10_rate_constant_per_s": {"rev-vdW-DF2": [-9.4, -4.9, -1.7], "r²SCAN+rVV10": [-9.5, -5.0, -1.8], "optB88-vdW": [-9.6, -5.0, -1.9], "RPBE": [4.0, 6.1, 7.6], "range": [13.6, 11.1, 9.5], "range_without_RPBE": [0.2, 0.1, 0.2]}}, "in_rev-vdW-DF2": {"bonded": "Al to 2 Al and 1 Sc; I to 1 Sc (×3)", "bonds_to_the_slab_Å": {"Al1–Al(s)": [2.71, 2.73], "Al1–Sc(s)": [3.09], "I2–Sc(s)": [3.15], "I3–Sc(s)": [3.12], "I4–Sc(s)": [3.13]}, "own_bonds_Å": {"Al1–I2": 2.61, "Al1–I3": 2.73, "Al1–I4": 2.72}, "bader_charge_e": -0.93, "bader_charges_e": {"Al1": 1.08, "I2": -0.7, "I3": -0.65, "I4": -0.66}, "work_function_eV": {"clean": 4.43, "with_it": 4.62}, "d_band_centre_of_the_bonded_atoms_when_clean_eV": 1.95, "largest_move_of_a_slab_atom_Å": 0.27, "wavenumbers_cm-1": "17 28 30 42 52 53 56 71 93 223 247 284", "poses_and_their_eV_above_it_on_the_structures_mesh": [["Al to 2 Al and 1 Sc; I to 1 Sc (×3)", 0.0], ["Al to 3 Al; I to 1 Sc (×3)", 0.09]], "structure_Å": "Al1 0.00 0.00 1.98; I2 -0.03 2.32 3.16; I3 -2.02 -1.63 2.80; I4 2.03 -1.61 2.82; Sc(s) -0.03 2.38 0.02; Al(s) -1.59 -0.01 -0.24; Al(s) 1.53 0.00 -0.25; Sc(s) -2.90 -2.57 -0.05; Sc(s) 2.84 -2.56 -0.04"}, "run_times": ["a search for a fragment's poses with the learned potential PET-MAD (68 atoms): 763 s on 16 vCPUs (AMD EPYC).", "relaxations with a learned potential, and not DFT (68 atoms): 20 s on one shared H100.", "rev-vdW-DF2 relaxation of a slab, 5 runs (64 to 68 atoms): 17 to 112 s each on 16 vCPUs (AMD EPYC).", "rev-vdW-DF2 single point on a slab, with a search for lower electronic states, 4 runs (64 to 68 atoms): 12 to 199 s each on 16 vCPUs (AMD EPYC).", "r²SCAN+rVV10 single point on a slab, with a search for lower electronic states, 2 runs (64 to 68 atoms): 69 to 116 s each on 16 vCPUs (AMD EPYC).", "optB88-vdW single point on a slab, with a search for lower electronic states, 2 runs (64 to 68 atoms): 29 to 48 s each on 16 vCPUs (AMD EPYC).", "RPBE single point on a slab, with a search for lower electronic states, 2 runs (64 to 68 atoms): 25 to 29 s each on 16 vCPUs (AMD EPYC).", "rev-vdW-DF2 force constants of an adsorbate by finite differences in the DFT code (68 atoms): 221 s on 16 vCPUs (AMD EPYC)."]}